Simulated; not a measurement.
{"formula": "Cu3Au3Al2", "space_group": "Pmmm", "property": "electric field gradients and quadrupole couplings", "method": {"name": "r²SCAN", "program": "dft", "known_error": "These runs use's own PAW data, which differ from the ground state's."}, "notes": ["The gradients are for atoms at rest. Vzz is the tensor's principal value of largest size. A coupling is the size of eQVzz/h, for the isotope's tabulated quadrupole moment Q (Stone, IAEA, INDC(NDS)-0833, 2021). A site's number counts its element's sites in the structure's order.", "Spin–orbit coupling is left out, which can move the gradients at and beside Au. In our tests it moved some heavy elements' by next to nothing, and Bi's in Bi₂Se₃ by over half."], "caution": "Some of these results are doubtful; see the notes after them.", "values": {"sites": {"Cu1": {"Vzz_1e21_V_per_m2": -3.18, "asymmetry": 0.21, "isotope": "63Cu", "quadrupole_coupling_size_MHz": 16.9, "highest_NQR_line_MHz": 8.51}, "Cu2": {"Vzz_1e21_V_per_m2": -1.2, "asymmetry": 0.76, "isotope": "63Cu", "quadrupole_coupling_size_MHz": 6.36, "highest_NQR_line_MHz": 3.47}, "Au1": {"Vzz_1e21_V_per_m2": -7.62, "asymmetry": 0.02, "Vzz_axis": "along a", "isotope": "197Au", "quadrupole_coupling_size_MHz": 101, "highest_NQR_line_MHz": 50.4}, "Au2": {"Vzz_1e21_V_per_m2": -10.2, "asymmetry": 0.59, "Vzz_axis": "along b", "isotope": "197Au", "quadrupole_coupling_size_MHz": 134, "highest_NQR_line_MHz": 71.1}, "Au3": {"Vzz_1e21_V_per_m2": -9.98, "asymmetry": 0.87, "Vzz_axis": "along b", "isotope": "197Au", "quadrupole_coupling_size_MHz": 132, "highest_NQR_line_MHz": 73.9}, "Al": {"Vzz_1e21_V_per_m2": 0.41, "asymmetry": 0.94, "isotope": "27Al", "quadrupole_coupling_size_MHz": 1.47, "highest_NQR_line_MHz": 0.391}}}, "structure": {"cell": {"a": 4.074, "b": 4.088, "c": 6.957}, "sites": [["Cu", "1a", 0, 0, 0], ["Cu", "2s", 0.5, 0, 0.2387], ["Au", "1c", 0, 0, 0.5], ["Au", "1f", 0.5, 0.5, 0], ["Au", "1h", 0.5, 0.5, 0.5], ["Al", "2r", 0, 0.5, 0.2412]], "relaxed_in": "r²SCAN", "starting_structure": "a calculated one from the Alexandria database"}, "ground_state": {"method": "r²SCAN", "program": "dft", "energy_above_hull_meV_per_atom": 38, "magnetic_order": "none"}, "notes_on_the_results": {"notes": ["By Löwdin's projections in the DFT code, Au1's d orbitals hold 9.67 electrons, and dxy + dx²−y² − (dxz + dyz)/2 − dz² is −0.06, with z along the axis of Vzz; Au2's d orbitals hold 9.64 electrons, and dxy + dx²−y² − (dxz + dyz)/2 − dz² is −0.06, with z along the axis of Vzz; Au3's d orbitals hold 9.67 electrons, and dxy + dx²−y² − (dxz + dyz)/2 − dz² is −0.06, with z along the axis of Vzz. These counts move charge from anions to cations, so they compare only between sites with like neighbours, and to about 0.03 electron. A positive imbalance makes Vzz more positive, but uneven p orbitals, which aren't counted, often outweigh it.", "The gradient at Au1, Au2 and Au3 is less sure than the known error says. Those of linear gold(I) were 11 to 38% too small, and those of square-planar gold(III) up to 1.9 mm/s off, most of all where the measured one is near zero.", "At Cu1, Cu2 and Al, a coarser mesh of k-points may change the gradient by up to a quarter, or by 0.04 × 10²¹ V/m² where it is small.", "Where the asymmetry is near 1, Vzz's sign and axis say little."]}, "run_times": {"this_property": ["r²SCAN single point with electric field gradients (8 atoms, 3,200 k-points): 68 s on 4 vCPUs (Intel Xeon).", "r²SCAN single point with electric field gradients on a coarser k-mesh as a check (8 atoms, 1,536 k-points): 23 s on 4 vCPUs (Intel Xeon).", "r²SCAN single point (8 atoms, 720 k-points): 37 s on 4 vCPUs (AMD EPYC).", "Together these used 8.5 vCPU-minutes."]}}